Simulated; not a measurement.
{"formula": "Hf3Si2", "space_group": "P4/mbm", "property": "relaxed structure and ground state", "method": {"name": "optB86b-vdW", "program": "VASP 6.6.1", "in_general": "The crystal is relaxed with density functional theory in VASP, a plane-wave PAW code, using optB86b-vdW, a nonlocal van der Waals functional, with spin. DFT starts from a learned potential's guess (PET-MAD or PET-OMat) where that lies near the starting structure, and from the starting structure too where the guess goes far. A few collinear magnetic orders are tried wherever a moment survives, and the relaxation keeps the starting symmetry unless such an order lowers it. All this is at 0 K, for perfectly ordered crystals, without zero-point energy, spin–orbit coupling or a Hubbard U. VASP gives the energies, forces and stresses, and our own optimiser moves the atoms and the cell, with the stress corrected for the finite cutoff."}, "values": {"volume_Å3_per_atom": 17.84, "density_g_per_cm3": 11.01, "formation_energy_eV_per_atom": -0.8, "band_gap_eV": 0.0, "magnetic_order": "none"}, "structure": {"cell": {"a": 7.008, "c": 3.632}, "sites": [["Hf", "2a", 0, 0, 0], ["Hf", "4h", 0.174, 0.674, 0.5], ["Si", "4g", 0.376, 0.876, 0]], "relaxed_in": "optB86b-vdW", "starting_structure": "a calculated one from the Materials Project", "before_relaxation": {"space_group": "P4/mbm", "cell": {"a": 6.99, "c": 3.663}, "sites": [["Hf", "2a", 0, 0, 0], ["Hf", "4h", 0.1732, 0.6732, 0.5], ["Si", "4g", 0.3764, 0.8764, 0]]}}, "notes_on_the_results": {"notes": ["Relaxed Hf₃Si₂: space group P4/mbm, 10 atoms in the primitive cell, 17.84 Å³ per atom, 11.01 g/cm³", "Neighbours: Hf1 has 4 Si at 2.77 Å and 10 Hf (8 at 3.16 and 2 at 3.63 Å). Hf2 has 6 Si (2 at 2.70 and 4 at 2.79 Å) and 11 Hf at 3.16 to 3.66 Å. Si has 1 Si at 2.46 Å and 8 Hf (2 at 2.70, 2 at 2.77 and 4 at 2.79 Å).", "Formation energy: −0.800 eV per atom, from hcp Hf (space group P6_3/mmc) and Si (space group Fd-3m).", "Magnetism: no moments. No lower state came from starting with parallel spins. The first, coarse run had moments, which died in the relaxation.", "Band gap (optB86b-vdW): none, so it is a metal. The density of states at the Fermi level, averaged over about 0.1 eV, is 0.71 per eV per atom."]}, "run_times": {"this_calculation": ["VASP, optB86b-vdW single point, 4 runs (10 atoms): from 42 s (24 k-points, spin-polarised, light settings) to 6.3 min (160 k-points, spin-polarised, light settings) on 16 vCPUs (AMD EPYC), summing to 10 min.", "The learned potential PET-OMat, finite-difference Hessian to precondition DFT's relaxation, 2 runs (10 atoms): 10 to 15 s each on 4 vCPUs (Intel Xeon).", "VASP, optB86b-vdW relaxation, 2 runs (10 atoms, 108 k-points, spin-polarised, 4 steps): 5.1 to 5.2 min each on 16 vCPUs (AMD EPYC).", "VASP, optB86b-vdW single point with band energies (10 atoms, 252 k-points, bands at 88 k-points): 2.2 min on 16 vCPUs (AMD EPYC).", "Together these used 6.1 vCPU-hours."]}}